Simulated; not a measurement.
{"formula": "Ag5InF8", "space_group": "I-4", "property": "relaxed structure and formation energy", "method": {"name": "r²SCAN", "program": "dft", "known_error": "On oxides and halides in our tests, it missed measured formation enthalpies by 0.07 eV per atom and volumes by 1% on average. Its competing phases and elements may have used any of our builds. Put on one zero, their energies agreed within 0.13 meV per atom in nine of ten, but about one magnetic run in fifty ended in another state."}, "notes": ["A learned potential took the relaxation's first steps, and DFT finished it. No distortion of lower symmetry was looked for, except any that an order of spins or orbitals brings, so the crystal may be unstable against one.", "The hull is built from a list of measured and predicted phases of these elements, in the same method. Most of those were relaxed by a learned potential and then loosely by DFT, which in a few left the potential's cell as it was.", "In our tests the cohesive energies of 22 transition metals missed by 0.4 eV per atom on average, and a compound carries its elements' errors in proportion.", "A label such as Ag1 counts that element's sites, in the structure's order.", "The formation energy is relative to fcc Ag, tetragonal In and F₂ molecules.", "r²SCAN puts Cu's and Ag's filled d levels too high, so such a compound's gap is typically 1 to 2 eV too narrow, and can close."], "caution": "Some of these results are doubtful; see the notes after them.", "structure": {"cell": {"a": 7.119, "c": 7.281}, "sites": [["Ag", "2a", 0, 0, 0], ["Ag", "8g", 0.0956, 0.2536, 0.6638], ["In", "2c", 0, 0.5, 0.25], ["F", "8g", 0.0533, 0.3268, 0.995], ["F", "8g", 0.0703, 0.2185, 0.3309]], "relaxed_in": "r²SCAN", "before_relaxation": {"source": "a guess, made by putting other elements into another crystal's structure, and relaxing or resizing it with learned potentials", "space_group": "I-4", "cell": {"a": 7.086, "c": 7.329}, "sites": [["Ag", "2a", 0, 0, 0], ["Ag", "8g", 0.0944, 0.256, 0.6618], ["In", "2c", 0, 0.5, 0.25], ["F", "8g", 0.0558, 0.327, 0.9969], ["F", "8g", 0.069, 0.2163, 0.3297]]}}, "values": {"formation_energy_eV_per_atom": -1.63, "energy_above_hull_meV_per_atom": 14, "cohesive_energy_eV_per_atom": 3.33, "band_gap_eV": 0.56, "gap_is_direct": false, "least_direct_gap_eV": 0.7, "density_g_per_cm3": 7.25, "volume_Å3_per_atom": 13.18, "magnetic_order": "none", "dimensions_of_bonding": 3, "is_polar": false, "nearest_neighbours_Å": {"In–F": 2.15, "Ag–F": 2.36}, "neighbours": {"Ag1": "8 F (4 at 2.36 and 4 at 2.91 Å) and 4 Ag at 3.12 Å", "Ag2": "8 F at 2.44 to 2.84 Å and 3 Ag (2 at 2.94 and 1 at 3.12 Å)", "In": "8 F (4 at 2.15 and 4 at 2.26 Å) [InF₈ triangular dodecahedron]", "F1": "1 In at 2.26 Å and 5 Ag at 2.36 to 2.84 Å", "F2": "1 In at 2.15 Å and 5 Ag at 2.44 to 2.91 Å"}, "shortest_distances_of_other_pairs_Å": {"Ag–In": 3.46}, "lowest_mixture_of_other_formulas": [{"formula": "Ag2InF5", "space_group": "Pnma", "share_of_atoms": 0.571, "formation_energy_eV_per_atom": -2.009, "structure_is_from": "Alexandria"}, {"formula": "AgF", "space_group": "P6_3/mmc", "share_of_atoms": 0.429, "formation_energy_eV_per_atom": -1.159, "structure_is_from": "our own calculations"}], "energy_above_that_mixture_meV_per_atom": 14}, "notes_on_the_results": {"notes": ["With a gap as narrow as this crystal's, r²SCAN can put the wrong valley lowest, as it does in Ge.", "Through its 8 F, Ag1 shares faces with 8 Ag, edges with 4 In, and corners with 8 Ag. Through its 8 F, Ag2 shares faces with 6 Ag and 2 In, edges with 4 Ag, and corners with 6 Ag and 2 In. Through its 8 F, In shares faces with 8 Ag, edges with 4 Ag, and corners with 8 Ag.", "The AgF in the mixture lies 20 meV per atom below a measured form, which is in space group Fm-3m (COD 9008598).", "Learned potentials relaxed some other structures of this formula and put them higher, and DFT didn't calculate them, so one may still be lower. The nearest is in space group C2/m, and is estimated to lie about 35 meV per atom higher.", "The relaxed crystal is itself among the listed phases, one built by analogy with a form of ErAg₅F₈.", "No lower state came from starting with parallel or opposed spins.", "The band gap is indirect, from the zone-boundary point k = (0.5, 0.5, 0.5) to Γ. The least direct gap lies at Γ. Here k is in the reciprocal axes of the conventional cell."]}, "run_times": {"relaxation_and_ground_state": ["The learned potential PET-MAD, first guess at the structure, which DFT may not use (14 atoms): 12 s on 4 vCPUs (AMD EPYC).", "r²SCAN single point, 4 runs (14 atoms): from 8 s (4×4×4 k-mesh, light settings) to 21 s (6×6×6 k-mesh) on 4 vCPUs (AMD EPYC), summing to 56 s.", "r²SCAN single point (14 atoms, 4×4×4 k-mesh, spin-polarised, light settings): 8 s on 16 vCPUs (AMD EPYC).", "r²SCAN relaxation (14 atoms, 96 k-points, 5 steps): 10 s on 16 vCPUs (AMD EPYC).", "r²SCAN single point with band energies (14 atoms, 108 k-points, bands at 129 k-points): 14 s on 16 vCPUs (AMD EPYC).", "r²SCAN single point with band energies (14 atoms, 108 k-points, bands at 22 k-points): 18 s on 4 vCPUs (AMD EPYC).", "Together these used 14 vCPU-minutes."]}}